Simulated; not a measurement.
{"formula": "CsTiI3", "space_group": "C2/c", "property": "refractive index and optical absorption", "method": {"name": "r²SCAN+U+rVV10 by independent particles, moved to HSE06's gap, without excitons, local fields, phonons or spin–orbit coupling", "program": "dft", "known_error": "We have no test on magnets, and in our tests on 54 other crystals with direct gaps over 1.2 eV, it missed the refractive index measured below the gap by 3% on average."}, "notes": ["Those differ slightly, which adds to the error of any difference between the runs, and can by itself fail a check.", "In a magnet one shift for all transitions is crude, and those within an ion's own shell, which colour many such crystals, are missing. If p, d or f levels of I form a band edge, spin–orbit coupling mixes them, which can brighten a weak or forbidden transition, though not one that parity forbids, and can shrink the spread between polarisations.", "The onsets share the error of HSE06's gap. In our tests on 44 magnetic insulators of 3d metals, HSE06 missed the measured gap, mostly an edge of absorption, by 0.7 eV on average, and was usually too wide.", "The remaining notes are on the crystal's structure and ground state.", "In our tests on five chlorides and bromides, the gap in r²SCAN with a U was up to 1.5 eV too narrow.", "r²SCAN+U+rVV10 can choose the wrong magnetic order, or give one to a crystal that really has none.", "With a U, an order of the d orbitals can distort a crystal far more than it really does."], "caution": "Some of these results are doubtful; see the notes after them.", "structure": {"cell": {"a": 8.196, "b": 14.181, "c": 6.854, "beta": 90.82}, "sites": [["Cs", "4e", 0, 0.3337, 0.25], ["Ti", "4a", 0, 0, 0], ["I", "4e", 0, 0.833, 0.25], ["I", "8f", 0.2499, 0.4158, 0.744]], "relaxed_in": "r²SCAN+U+rVV10 (U = 1.4 eV on Ti)", "starting_structure": "a calculated one from the Materials Project"}, "values": {"refractive_index_at_long_wavelengths": 2.0, "electronic_permittivity": 4.02, "refractive_index_at_589_nm": 2.08, "refractive_index_at_589_nm_by_polarisation": {"at 16° from a": 2.06, "along b": 2.07, "at 15° from c": 2.11}, "birefringence_at_long_wavelengths": 0.034, "birefringence_at_589_nm": 0.045, "abbe_number": null, "onset_of_direct_absorption_at_1_per_μm_eV": 2.7, "onset_above_band_gap_eV": 0.19, "onset_of_direct_absorption_at_10_per_μm_eV": 4.02, "direct_absorption_at_589_nm_per_μm": 0, "efficiency_of_an_ideal_solar_cell_0.5_μm_thick_by_direct_absorption_percent": 4.0}, "ground_state": {"method": "r²SCAN+U+rVV10", "program": "dft", "energy_above_hull_meV_per_atom": 0, "magnetic_order": "antiferromagnetic"}, "notes_on_the_results": {"notes": ["Every transition is moved up by 0.46 eV, which makes the least direct gap 2.58 eV, as in HSE06. The band gap in HSE06 is 2.51 eV, and without phonons nothing is absorbed between the two.", "The transition across r²SCAN+U+rVV10's least direct gap is forbidden or nearly so: its Kane energy 2|p|²/m is under 0.01 eV. The first transition at that point whose mean Kane energy is 1 eV or more lies 2.50 eV higher.", "Some polarisation reaches 1 per μm at 2.67 eV, but from 2.84 to 3.40 eV none does, and only at 3.46 eV do they all. The first polarisation lies nearly perpendicular to the bc plane and the last at 40° from c, 43° apart. In between, the strongest absorption falls back to 0.00 per μm, at 3.23 eV.", "Up to 10 eV, the mean ε₂, smoothed, has peaks of 1.9 at 4.2 eV and 6.7 at 7.5 eV.", "The mean index rises by 0.0704 from 656 to 486 nm, for an Abbe number of 15.3, which doesn't count, since the crystal absorbs at or near those wavelengths.", "Sunlight (AM1.5G) offers 6.1 mA/cm² above the band gap of 2.51 eV, of which a film 500 nm thick on a mirror, with no reflection at its front, absorbs 2.0 by direct transitions. With only the radiative loss of a perfect absorber with that gap, a film's efficiency would be 4.0%.", "A weaker band lies below the main absorption, and the onset at 1 per μm may be either's.", "The remaining notes are on the crystal's structure and ground state.", "The crystal's relaxation began in space group P6_3/mmc with 10 atoms in the primitive cell, and didn't keep that symmetry."]}, "run_times": {"this_property": ["HSE06 single point with band energies (20 atoms, 12 k-points, bands at 8 k-points, spin-polarised): 2.4 min on 32 vCPUs (AMD EPYC).", "PBEsol+U single point, 2 runs (20 atoms, 4 k-points, spin-polarised): 14 to 27 s each on 4 vCPUs (AMD EPYC).", "PBEsol+U search for the lowest filling of the orbitals (20 atoms, 4 k-points, spin-polarised, light settings): 5.0 min on 4 vCPUs (AMD EPYC).", "HSE06 single point with band energies (20 atoms, 12 k-points, bands at 8 k-points, spin-polarised): 19 min on 32 vCPUs (AMD EPYC).", "r²SCAN+U+rVV10 single point with independent-particle optics, 2 runs (20 atoms, 72 k-points, spin-polarised): 3.7 min (1 k-point for the optics, 63 empty bands) and 90 min (153 empty bands) on 16 vCPUs (AMD EPYC).", "Together these used 37 vCPU-hours."]}}